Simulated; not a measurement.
{"material": "amorphous SiO₂/largely crystalline HfO₂ with an oxide layer of 75% Ti and 25% Sr", "family": "dipole layers between amorphous silica and largely crystalline hafnia", "design": {"dopant": "Ti", "codopant": "Sr", "share": 25}, "added_cations_1e14_per_cm2": {"Sr": 1.81, "Ti": 5.44}, "method": "Learned potentials made this structure. NEP89 quenched the two films, and PET-MAD relaxed them, and then, with every mass set to 25 u, melted the middle of the stack at 5000 K, held it at 3200 K for 4.5 ps, cooled it to 1400 K in 9 ps and then to 100 K, and relaxed it. r²SCAN at 500 eV (PAW, Γ point, dipole correction) then relaxed it for up to 12 steps, towards 0.12 eV/Å. Atoms tagged 0 stayed where the potentials put them, and those tagged 2 moved as one body. The undoped stacks' and crystalline oxides' values were calculated beforehand in the DFT code, with the same PAW files. A threshold shift is the vacuum step of a blank, which is the same stack with a layer of HfO₂, less this stack's.", "check_against_measurements": "This method missed its check: for six elements, differences between mean shifts were 0.32 V off, where 0.25 was allowed and predicting no change gives 0.44. That supports a large change's direction, and not its size. The other quantities are unchecked. Measured with Sr alone, in other stacks: the most negative of five caps of unknown dose (Kirsch et al., Applied Physics Letters, 2008), whose shifts were 0.25 to 0.6 V in size (Sivasubramani et al., VLSI Symposium 2007). Measured with Ti alone, in other stacks: about +0.25 V for 1 nm of its oxide (Maeng et al., Applied Physics Letters 96, 082905, 2010).", "limits": "There is no silicon channel, gate metal or fixed charge, and the layer was put at the interface by hand. The potentials have no explicit long-range electrostatics. PET-MAD's energies favour large dipoles more than r²SCAN's do, so it probably exaggerates differences between layers. The slab's free faces can set its gap. The melt's height is fixed by an assumed volume for each oxide, which the added thickness mostly repeats.", "note": "This is one small glass. Its step scatters from glass to glass by 0.6 to 1.2 V, depending on the layer, so only the mean of many is a prediction. A state's shares are as the DFT code divides it among the atoms, and another division would give other shares.", "zero_of_the_shifts": "The blank only adds HfO₂ to HfO₂, which should shift nothing, yet its vacuum step lies 0.26 ± 0.05 V from that of the stack with no layer, for an unknown cause. So the zero of these shifts is unsure by about that much, and those from the blank were mostly more negative than the measured ones.", "threshold_shift_of_all_cells_V": {"mean": -0.443, "standard_error": 0.079, "cells": 128, "mean_from_the_stack_with_no_layer": -0.178}, "r2SCAN": {"vacuum_step_hafnia_less_silica_eV": -1.559, "slab_gap_eV": 2.793, "highest_filled_state_shares": {"O": 0.93, "Si": 0.05, "Hf": 0.0, "Ti": 0.01, "Sr": 0.01}, "lowest_empty_state_shares": {"O": 0.19, "Si": 0.01, "Hf": 0.03, "Ti": 0.77, "Sr": 0.0}, "threshold_shift_V": 0.142, "largest_force_left_eV_per_angstrom": 0.091, "dopants": {"Sr": {"effective_coordination_number": 6.35, "oxygen_bond_angstrom": 2.587, "share_of_its_oxygens_on_Si": 0.44, "share_of_its_oxygens_on_Hf": 0.44}, "Ti": {"effective_coordination_number": 4.57, "oxygen_bond_angstrom": 1.878, "share_of_its_oxygens_on_Si": 0.35, "share_of_its_oxygens_on_Hf": 0.58}}, "Si_O_Si_bridges": 42, "oxygens_on_one_Si": 12, "O_O_bonds": 0}, "structure_from_the_learned_potentials": {"cell_angstrom": [10.5, 10.5, 29.0], "elements": "O O O O O O Si O O O O O Si Si O O Si O O Si O O Si Si O O O Si O Si Si O O O O O Si O O O Si O O Si Si Si O Si Si Si Si Si O O Si Si O O O O O Si O O Si O O O O O O O Hf O Hf Hf O Hf Hf Hf O Hf O O O O O O O Hf Hf O Hf Hf O O O O Hf O O O Hf O O O O Hf O O O O O Hf O O O Hf Hf Hf O Hf O O O Hf Hf O O O O O O O O O O Hf Hf O O O Hf O O O Ti O O Ti Ti O O O Ti O O Sr O O Sr Ti O O O Ti", "tags": "1101110100001111010000111111010101100110101000101111100111111001100000012111212122221221212121112122112121121112211121111222212211221222212111221111111111111111111111", "positions_angstrom": [[6.546, 2.38, 13.593], [0.513, 0.659, 14.362], [5.738, 10.232, 6.266], [0.457, 9.764, 17.129], [2.265, 4.993, 14.949], [5.011, 2.548, 9.42], [6.43, 6.566, 7.494], [1.786, 7.454, 15.634], [1.25, 0.537, 7.379], [0.655, 1.933, 5.258], [3.642, 8.702, 6.704], [6.142, 5.999, 9.016], [7.453, 3.503, 14.268], [5.211, 6.948, 9.984], [10.046, 1.372, 9.088], [3.851, 8.859, 12.061], [0.728, 7.141, 7.895], [2.31, 1.97, 9.342], [9.621, 7.134, 5.348], [8.644, 1.46, 8.233], [10.139, 5.967, 7.652], [3.02, 0.403, 5.586], [2.463, 3.72, 13.968], [1.885, 10.474, 14.192], [8.102, 0.31, 13.112], [1.002, 3.397, 13.299], [9.157, 8.825, 10.442], [3.797, 5.852, 12.569], [0.461, 9.756, 5.153], [4.092, 10.46, 12.183], [0.999, 1.764, 8.416], [4.717, 6.058, 11.261], [2.16, 6.698, 7.243], [0.689, 7.244, 9.512], [10.107, 5.457, 14.155], [4.944, 6.432, 6.78], [1.363, 0.512, 5.762], [7.643, 2.521, 8.93], [1.686, 8.896, 13.583], [7.773, 0.113, 8.007], [3.844, 1.4, 9.374], [8.379, 9.39, 5.836], [9.324, 4.214, 11.854], [7.14, 9.61, 6.894], [4.124, 10.233, 6.643], [3.674, 7.267, 7.415], [6.774, 3.953, 10.908], [10.28, 2.947, 6.243], [0.087, 8.135, 10.734], [6.771, 1.067, 12.664], [2.335, 8.358, 12.159], [10.053, 4.098, 13.298], [2.41, 6.729, 12.316], [0.056, 8.493, 7.3], [9.87, 8.713, 5.847], [6.514, 2.61, 10.057], [2.89, 0.58, 13.056], [4.952, 5.311, 16.411], [7.908, 6.301, 11.15], [7.111, 0.12, 17.831], [10.373, 7.431, 12.2], [9.252, 5.818, 6.296], [8.962, 2.128, 6.781], [6.081, 8.214, 10.494], [7.812, 4.84, 11.738], [9.746, 4.379, 5.652], [3.961, 7.389, 9.01], [6.796, 8.162, 7.557], [7.65, 5.815, 6.702], [4.055, 0.388, 8.137], [0.745, 3.134, 7.559], [1.438, 9.047, 11.011], [5.196, 6.658, 22.317], [9.01, 4.083, 20.044], [10.428, 2.754, 19.592], [5.59, 9.406, 17.115], [5.195, 2.774, 23.79], [7.18, 8.049, 19.688], [3.445, 4.07, 23.42], [7.23, 4.653, 19.935], [1.696, 2.775, 23.792], [6.947, 9.322, 23.418], [10.446, 0.292, 22.032], [6.945, 2.821, 21.836], [2.836, 5.895, 17.547], [5.198, 8.027, 23.788], [5.195, 10.467, 23.842], [0.095, 4.028, 17.908], [3.444, 2.82, 21.835], [2.197, 8.757, 17.216], [3.446, 9.321, 23.418], [3.721, 8.051, 18.874], [6.943, 4.071, 23.42], [1.196, 5.522, 18.558], [1.736, 9.462, 19.445], [1.732, 1.549, 20.238], [3.446, 0.293, 22.028], [4.394, 6.409, 13.979], [8.694, 6.657, 22.318], [10.449, 8.071, 21.831], [8.656, 1.384, 20.276], [8.887, 9.131, 19.118], [10.446, 9.318, 23.419], [3.838, 10.383, 17.837], [3.447, 5.543, 22.031], [6.78, 1.39, 11.088], [6.828, 5.306, 18.112], [1.695, 6.657, 22.316], [9.044, 3.124, 14.182], [4.206, 7.911, 16.417], [6.416, 7.752, 17.828], [8.696, 8.026, 23.789], [8.695, 10.468, 23.847], [4.763, 6.335, 18.295], [2.539, 2.334, 17.768], [6.774, 2.914, 18.796], [10.446, 2.818, 21.838], [3.702, 9.78, 19.88], [6.848, 1.059, 19.538], [3.252, 2.88, 19.666], [1.38, 6.701, 20.249], [5.197, 1.408, 22.317], [3.447, 8.07, 21.833], [1.695, 5.216, 23.843], [5.195, 5.217, 23.844], [0.26, 7.312, 14.176], [1.696, 1.407, 22.319], [8.697, 2.776, 23.792], [8.77, 0.279, 15.838], [4.834, 1.394, 20.165], [8.692, 5.216, 23.846], [6.944, 5.543, 22.03], [1.693, 4.076, 19.915], [6.949, 8.071, 21.832], [1.695, 8.025, 23.787], [6.948, 0.295, 22.03], [1.696, 10.466, 23.845], [0.204, 8.293, 19.722], [10.445, 4.071, 23.422], [9.871, 1.462, 18.089], [4.55, 4.31, 18.93], [8.523, 6.654, 20.212], [8.698, 1.408, 22.321], [10.443, 5.543, 22.032], [7.463, 8.248, 13.104], [4.05, 0.584, 10.728], [5.939, 3.821, 17.239], [2.858, 2.506, 14.962], [2.722, 10.309, 15.632], [8.143, 9.64, 14.543], [3.352, 6.295, 15.652], [6.536, 9.29, 15.399], [7.118, 3.873, 15.777], [5.784, 9.585, 19.814], [7.7, 8.082, 11.373], [5.675, 6.555, 20.156], [5.478, 0.152, 12.947], [0.108, 2.349, 15.962], [0.548, 7.377, 17.985], [7.269, 4.857, 13.324], [6.685, 6.728, 14.996], [9.306, 10.373, 17.537], [9.258, 8.191, 14.994], [3.449, 4.258, 12.776], [5.088, 2.191, 16.742], [3.441, 1.541, 16.494]]}, "structure_after_r2SCAN": {"cell_angstrom": [10.5, 10.5, 29.0], "elements": "O O O O O O Si O O O O O Si Si O O Si O O Si O O Si Si O O O Si O Si Si O O O O O Si O O O Si O O Si Si Si O Si Si Si Si Si O O Si Si O O O O O Si O O Si O O O O O O O Hf O Hf Hf O Hf Hf Hf O Hf O O O O O O O Hf Hf O Hf Hf O O O O Hf O O O Hf O O O O Hf O O O O O Hf O O O Hf Hf Hf O Hf O O O Hf Hf O O O O O O O O O O Hf Hf O O O Hf O O O Ti O O Ti Ti O O O Ti O O Sr O O Sr Ti O O O Ti", "tags": "1101110100001111010000111111010101100110101000101111100111111001100000012111212122221221212121112122112121121112211121111222212211221222212111221111111111111111111111", "positions_angstrom": [[6.546, 2.346, 13.617], [0.507, 0.633, 14.38], [5.738, 10.232, 6.266], [0.442, 9.72, 17.178], [2.258, 4.954, 14.951], [5.005, 2.517, 9.456], [6.43, 6.566, 7.494], [1.782, 7.408, 15.654], [1.25, 0.537, 7.379], [0.655, 1.933, 5.258], [3.642, 8.702, 6.704], [6.142, 5.999, 9.016], [7.465, 3.478, 14.264], [5.204, 6.936, 9.986], [10.046, 1.37, 9.084], [3.846, 8.819, 12.098], [0.728, 7.141, 7.895], [2.312, 1.958, 9.341], [9.621, 7.134, 5.348], [8.644, 1.46, 8.233], [10.139, 5.967, 7.652], [3.02, 0.403, 5.586], [2.461, 3.686, 13.962], [1.877, 10.444, 14.209], [8.103, 0.285, 13.129], [1.01, 3.362, 13.276], [9.169, 8.816, 10.451], [3.795, 5.819, 12.573], [0.461, 9.756, 5.153], [4.085, 10.422, 12.191], [0.999, 1.764, 8.416], [4.697, 6.042, 11.256], [2.16, 6.698, 7.243], [0.693, 7.239, 9.511], [10.107, 5.411, 14.136], [4.944, 6.432, 6.78], [1.363, 0.512, 5.762], [7.639, 2.514, 8.936], [1.673, 8.866, 13.606], [7.773, 0.113, 8.007], [3.838, 1.374, 9.39], [8.379, 9.39, 5.836], [9.331, 4.172, 11.83], [7.14, 9.61, 6.894], [4.124, 10.233, 6.643], [3.674, 7.267, 7.415], [6.762, 3.946, 10.906], [10.28, 2.947, 6.243], [0.094, 8.119, 10.742], [6.771, 1.038, 12.674], [2.327, 8.325, 12.183], [10.057, 4.052, 13.274], [2.405, 6.696, 12.356], [0.056, 8.493, 7.3], [9.87, 8.713, 5.847], [6.514, 2.591, 10.069], [2.895, 0.539, 13.08], [4.957, 5.292, 16.432], [7.928, 6.281, 11.144], [7.077, 0.082, 17.844], [10.378, 7.405, 12.202], [9.252, 5.818, 6.296], [8.962, 2.128, 6.781], [6.077, 8.193, 10.515], [7.826, 4.814, 11.722], [9.746, 4.379, 5.652], [3.961, 7.389, 9.01], [6.796, 8.162, 7.557], [7.65, 5.815, 6.702], [4.055, 0.388, 8.137], [0.745, 3.134, 7.559], [1.442, 9.025, 11.033], [5.183, 6.634, 22.324], [8.99, 4.053, 20.054], [10.415, 2.735, 19.595], [5.566, 9.363, 17.098], [5.182, 2.75, 23.798], [7.165, 8.036, 19.696], [3.432, 4.046, 23.428], [7.211, 4.625, 19.953], [1.683, 2.75, 23.8], [6.934, 9.297, 23.425], [10.433, 0.267, 22.039], [6.932, 2.796, 21.843], [2.83, 5.891, 17.559], [5.185, 8.002, 23.796], [5.182, 10.442, 23.85], [0.094, 3.991, 17.918], [3.431, 2.795, 21.843], [2.188, 8.73, 17.231], [3.433, 9.296, 23.425], [3.74, 8.05, 18.862], [6.93, 4.046, 23.428], [1.191, 5.492, 18.563], [1.729, 9.405, 19.462], [1.735, 1.51, 20.238], [3.433, 0.268, 22.036], [4.405, 6.353, 13.988], [8.681, 6.632, 22.326], [10.436, 8.047, 21.839], [8.636, 1.356, 20.282], [8.869, 9.107, 19.134], [10.433, 9.294, 23.427], [3.842, 10.371, 17.843], [3.434, 5.519, 22.039], [6.796, 1.379, 11.106], [6.815, 5.28, 18.13], [1.682, 6.632, 22.323], [9.049, 3.081, 14.161], [4.2, 7.88, 16.398], [6.402, 7.731, 17.842], [8.683, 8.001, 23.797], [8.682, 10.443, 23.855], [4.761, 6.316, 18.312], [2.544, 2.318, 17.772], [6.761, 2.888, 18.801], [10.434, 2.794, 21.846], [3.689, 9.779, 19.889], [6.83, 1.034, 19.54], [3.246, 2.86, 19.677], [1.365, 6.669, 20.256], [5.184, 1.383, 22.325], [3.434, 8.045, 21.841], [1.682, 5.192, 23.851], [5.182, 5.192, 23.852], [0.277, 7.259, 14.179], [1.683, 1.382, 22.327], [8.684, 2.752, 23.8], [8.76, 0.238, 15.856], [4.81, 1.378, 20.164], [8.679, 5.192, 23.854], [6.931, 5.518, 22.038], [1.685, 4.047, 19.922], [6.936, 8.047, 21.84], [1.682, 8.001, 23.794], [6.935, 0.27, 22.038], [1.684, 10.442, 23.853], [0.187, 8.249, 19.724], [10.432, 4.046, 23.43], [9.856, 1.445, 18.088], [4.537, 4.283, 18.954], [8.5, 6.634, 20.229], [8.685, 1.384, 22.329], [10.43, 5.518, 22.04], [7.474, 8.213, 13.106], [4.021, 0.532, 10.731], [5.95, 3.803, 17.244], [2.846, 2.47, 14.958], [2.707, 10.27, 15.652], [8.157, 9.601, 14.545], [3.354, 6.263, 15.659], [6.548, 9.246, 15.404], [7.131, 3.871, 15.771], [5.767, 9.559, 19.855], [7.709, 8.062, 11.371], [5.675, 6.522, 20.168], [5.477, 0.124, 12.942], [0.101, 2.328, 15.971], [0.516, 7.327, 17.997], [7.29, 4.828, 13.312], [6.697, 6.695, 14.985], [9.291, 10.352, 17.558], [9.276, 8.148, 14.985], [3.452, 4.223, 12.775], [5.09, 2.174, 16.736], [3.444, 1.52, 16.502]]}, "run_times": ["melt and quench of 2 cells with the learned potential PET-MAD, 64 runs (166 atoms): 2,059 to 6,243 s each on 4 vCPUs (AMD EPYC, Intel Xeon).", "r²SCAN relaxation, 128 runs (166 atoms): 95 to 902 s each on 16 vCPUs (AMD EPYC, Intel Xeon).", "HSE06 single point, 4 runs (166 atoms): 474 to 616 s each on 16 vCPUs (AMD EPYC)."]}